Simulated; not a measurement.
{"reaction": "[WO₃(C₆H₄O₂)(H₂O)]²⁻ + C₆H₆O₂ ⇌ [WO₂(C₆H₄O₂)₂]²⁻ + 2 H₂O", "what": "Exchange of hydroxide, oxide or water for C₆H₆O₂, to give W(VI) with 2 × catecholate, at a net charge of −2", "ligand": {"name": "catecholate", "as_a_neutral_molecule": "C₆H₆O₂", "SMILES_without_its_movable_protons,_and_with_its_donors_numbered": "[O-:1]c1ccccc1[O-:2]"}, "about": "An equilibrium in water at 25 °C and infinite dilution, of the sort that decides what wet etches, cleans and polishes dissolve and keep in solution. A complex here has one central atom, and is given in its lowest form found, with whatever number of bound waters that has. Ions and ligands are crossed to fill series, so many of these species would really precipitate, polymerise or react further, or form too slowly to be seen, and none of that is considered.", "series": ["Exchange of hydroxide, oxide or water for C₆H₆O₂, to give M(VI) with 2 × catecholate, at a net charge of −2", "Exchange of hydroxide, oxide or water for L, with a charge of 0, to give W(VI) with 2 × L, at a net charge of −2", "Exchange of hydroxide, oxide or water for C₆H₆O₂, to give W(VI) with n × catecholate, at a net charge of −2", "Exchange of hydroxide, oxide or water for C₆H₆O₂, to give W(VI) with 2 × catecholate, at a net charge of q"], "method": {"solvent": "There are two models of the water, both inside a continuum. The fuller one gives each solute 12 explicit outer waters, beyond any that are bound to its centre. The other has no outer waters. The continuum has no hydrogen bonds, and hydrates small or highly charged ions too weakly, so without outer waters a reaction that neutralises charge is often too favourable by many powers of ten.", "structures": "The learned potential OrbMol-v2, with a cheap continuum and corrections from DFT, searched the number of bound waters, the donors, the protons' places, the shape and the conformation. The lowest forms were then relaxed in B3LYP-D4 by PySCF, in C-PCM water with SMD's radii, with def2-SVP on H to F, def2-TZVP on heavier atoms (less the main groups' f functions), and diffuse functions on N, chalcogens and halogens. They were ranked by their free energy in ωB97M-V, the main method, less 8 kJ/mol for each bound water, which is our estimate of its gain from outer waters. The lowest was given outer waters, as were any close second and any likely form with one or two more bound waters, which may last only among outer ones. The lowest of those was then taken, by that method and the potential's vibrations, or by DFT's own where those were in doubt. It's used in every method. The model with no outer waters uses the form from which that cluster was begun, which needn't be its own lowest. Except under its clusters, a species is described below as it is with no outer waters.", "outer_waters": "The learned potential searched about 250 arrangements of the outer waters on that form, and B3LYP-D4 relaxed the whole of the likeliest cluster in which the solute keeps its protons and ligands. Its vibrations are from one-sided differences of DFT's forces, less the potential's estimate of their anharmonic error. A solute X has the chemical potential of X(H₂O)₁₂, less that of (H₂O)₁₂ at a twelfth of the liquid's concentration. One minimum so stands for the liquid's many arrangements. Bound waters may come off as it relaxes, which leaves more than 12 outer ones, and those further ones are subtracted at water's own chemical potential. The solute's conformation isn't searched again among the waters, so it may keep an inner hydrogen bond that they would really open. A free ligand, or an ion with only water's ligands, usually has the mean of two or three independent searches. Any CCSD(T) value with outer waters is ωB97M-V's, plus what CCSD(T) changes in the reaction without them, in which each proton is for this counted as H₃O⁺ less H₂O. There is none if a species has another form among the waters.", "free_energies": "All methods share the terms for nuclear motion: a rigid rotor with B3LYP-D4's unscaled harmonic vibrations, from differences of its forces, with Grimme's free-rotor entropy for modes under about 100 cm⁻¹. Small imaginary wavenumbers, which waters' nearly free turns often give, count as real. The terms include the spin's multiplicity and the symmetry number, which for a complex and its clusters is that of its donors on the nearest ideal polyhedron, halved if it's chiral and its ligand isn't. A linear complex has the whole molecule's, if that is larger. Other forms, conformers and orbital degeneracy aren't counted. Solutes are at 1 mol/L, and water is the pure liquid.", "stand_ins": "So it searched again, with a closed-shell element standing in for the centre, for the forms and outer waters of [WO₃(C₆H₄O₂)(H₂O)]²⁻, and for the forms and outer waters of [WO₂(C₆H₄O₂)₂]²⁻. DFT relaxed both results with the real element, and the second was taken if it was clearly lower or a new form.", "energies": "Final energies are single points by PySCF, in the def2-TZVPD basis with density fitting, in SMD's continuum of water at 25 °C, with SMD18's radii for Br and I and at least 2 Å for each metal. Elements past Kr have def2's scalar-relativistic core potentials, and there is no other relativity, no spin–orbit coupling and no counterpoise correction. The second continuum is C-PCM, with 1.2 times the van der Waals radii (1.32 Å for H, and at least 2.4 Å for metals) and no surface tensions. The values in a vacuum are on the same structures. There most ions with two or more negative charges don't bind their last electrons, which only the basis holds in. ", "water": "With outer waters, a water molecule's chemical potential is the step from (H₂O)₁₂ to (H₂O)₁₃, by the means of about 16 searches of each. Without them, it's that of one molecule in the continuum, at 55.34 mol/L.", "properties": "Charges, spins and Wiberg's bond orders are of ωB97M-V's orbitals in SMD, in intrinsic atomic orbitals that are built on the free atoms' Hartree–Fock orbitals. The frontier levels are that calculation's too, where the lowest empty one is often a diffuse state, and the dipole is about the centre of mass.", "tests": "Of 464 species that were searched again with twice the starts, 13 came out over 14 kJ/mol lower with outer waters, which is 2.5 powers of ten in a constant, and 13 as much higher. The largest fall was 25 kJ/mol. Of 925 searches of outer waters on ions that had several, 1 ended over 25 kJ/mol above their middle one, or the lower of two. Such a stray is left out, but wouldn't be noticed in a complex with a ligand, which nearly always has only one. In 189 reactions with no outer waters, ωB97M-V/def2-QZVPPD was 2.9 kJ/mol from the main method on average (4.2% of their free energies' mean size). In 189 reactions with no outer waters, ωB97M-V by Psi4 was 0.9 kJ/mol from the main method on average (1.3% of their free energies' mean size).", "runs": "The runs below include those on rival forms, whose warnings needn't apply to the forms that are used."}, "results": [{"model": "with 12 outer waters", "equation": "[WO₃(C₆H₄O₂)(H₂O)]²⁻ + C₆H₆O₂ ⇌ [WO₂(C₆H₄O₂)₂]²⁻ + 2 H₂O", "known_error": "We found too few measured constants of this sort to check it. As a rough guide, this is the check of our binding constants. Against 553 binding constants that were measured, or follow from measured constants, ωB97M-V's values with 12 outer waters were 2.5 powers of ten off on average (50% of their mean size), with a mean error of +1.8.", "scatter": "Independent searches of one solute's outer waters scatter by about 6 kJ/mol, which here is a standard deviation of about 1.5 in the value.", "log₁₀ K of exchange": {"ωB97M-V": 4.5, "PBE0-D3(BJ)": 4.7, "r²SCAN-D4": 4.6}, "agreement": "The 3 methods agree in sign, and span 0.2, or 4% of ωB97M-V's value. They share the structures and the model of the water, whose errors aren't in that spread."}, {"model": "with no outer waters", "equation": "[WO₃(C₆H₄O₂)(H₂O)]²⁻ + C₆H₆O₂ ⇌ [WO₂(C₆H₄O₂)₂]²⁻ + 2 H₂O", "known_error": "We found too few measured constants of this sort to check it. As a rough guide, this is the check of our binding constants. Against 553 binding constants that were measured, or follow from measured constants, ωB97M-V's values with no outer waters were 9.3 powers of ten off on average (185% of their mean size), with a mean error of +9.3.", "log₁₀ K of exchange": {"ωB97M-V": 7.8, "PBE0-D3(BJ)": 7.8, "r²SCAN-D4": 8.3, "LC-ωPBE-D3(BJ)": 8.0}, "agreement": "The 4 methods agree in sign, and span 0.5, or 6% of ωB97M-V's value. They share the structures and the model of the water, whose errors aren't in that spread.", "in_another_continuum": {"ωB97M-V in C-PCM": 11.2}}], "free_energy's_parts_kJ_per_mol": {"ωB97M-V energy in a vacuum": -150.4, "ωB97M-V SMD solvation": 112.4, "B3LYP-D4 nuclear motion, with spin and symmetry": -6.3, "total with no outer waters": -44.3, "ωB97M-V change to the model with outer waters": 18.8, "total with 12 outer waters": -25.6}, "species": [{"species": "[WO₃(C₆H₄O₂)(H₂O)]²⁻", "spin": "singlet", "coordination_number": 6, "shape": "distorted octahedral", "opposite_each_other": ["H₂O and O", "O and phenolic O of C₆H₄O₂", "O and phenolic O of C₆H₄O₂"], "bonds_to_the_centre": [{"donor": "phenolic O of C₆H₄O₂", "B3LYP-D4_lengths_Å": [2.116, 2.117], "ωB97M-V_bond_orders": [0.44, 0.44]}, {"donor": "O", "B3LYP-D4_lengths_Å": [1.773, 1.787, 1.787], "ωB97M-V_bond_orders": [1.46, 1.38, 1.38]}, {"donor": "H₂O", "B3LYP-D4_lengths_Å": [2.569], "ωB97M-V_bond_orders": [0.13]}], "ωB97M-V_charges_e": {"W": 1.97, "C₆H₄O₂": -1.32, "O, on average": -0.91, "H₂O": 0.08}, "most_positive_proton": {"on": "O", "ωB97M-V_charge_e": 0.418, "B3LYP-D4_bond_length_Å": 0.971}, "ωB97M-V_levels_eV": {"highest filled": -7.421, "lowest empty": 0.999}, "ωB97M-V_dipole_D": 12.12, "ωB97M-V_SMD_solvation_energy_kJ_per_mol": -871.2, "B3LYP-D4_zero_point_energy_kJ_per_mol": 313.1, "symmetry_number": 1, "searched": {"relaxations by the learned potential": 352, "constitutions ranked by DFT": 47, "forms that DFT began to relax": 18}, "other_forms": [{"form": "[WO₃(C₆H₄O₂)]²⁻", "spin": "singlet", "shape": "trigonal bipyramidal", "donors": {"phenolic O of C₆H₄O₂": 2, "O": 3}, "free_energy_above_it_with_no_outer_waters_kJ_per_mol": {"ωB97M-V": -8.4, "PBE0-D3(BJ)": -13.8, "r²SCAN-D4": -7.1, "LC-ωPBE-D3(BJ)": -11.9}}], "forms_compared_with_outer_waters": {"about": "Each is from its own search, and as DFT left it. Their free energies are by ωB97M-V and the learned potential's vibrations, and are unsure by about 10 kJ/mol. ", "forms": [{"form": "[WO₃(C₆H₄O₂)(H₂O)]²⁻", "spin": "singlet", "shape": "octahedral", "donors": {"phenolic O of C₆H₄O₂": 2, "O": 3, "H₂O": 1}, "free_energy_kJ_per_mol": 0}, {"form": "[WO₃(C₆H₄O₂)]²⁻", "spin": "singlet", "shape": "trigonal bipyramidal", "donors": {"phenolic O of C₆H₄O₂": 2, "O": 3}, "free_energy_kJ_per_mol": 7}]}, "its_clusters_with_outer_waters": [{"hydrogen_bonds_given_to_the_outer_waters": 2, "hydrogen_bonds_taken_from_them": 8, "ωB97M-V_charge_on_them_e": -0.46, "B3LYP-D4_bonds_to_the_centre_Å": {"phenolic O of C₆H₄O₂": [2.109, 2.111], "O": [1.788, 1.79, 1.792], "H₂O": [2.339]}, "ωB97M-V_chemical_potential_less_that_with_no_outer_waters_kJ_per_mol": -36.5}]}, {"species": "C₆H₆O₂", "spin": "singlet", "the_ligands'_movable_protons_are_on": {"phenolic O": 2}, "most_positive_proton": {"on": "O", "ωB97M-V_charge_e": 0.426, "B3LYP-D4_bond_length_Å": 0.97}, "ωB97M-V_most_negative_donor's_charge_e": -0.57, "ωB97M-V_levels_eV": {"highest filled": -8.312, "lowest empty": 1.026}, "ωB97M-V_dipole_D": 3.54, "ωB97M-V_SMD_solvation_energy_kJ_per_mol": -33.1, "B3LYP-D4_zero_point_energy_kJ_per_mol": 284.4, "symmetry_number": 1, "searched": {"relaxations by the learned potential": 132, "constitutions ranked by DFT": 1, "forms that DFT began to relax": 2}, "its_clusters_with_outer_waters": [{"hydrogen_bonds_given_to_the_outer_waters": 2, "hydrogen_bonds_taken_from_them": 3, "ωB97M-V_charge_on_them_e": 0.05, "ωB97M-V_chemical_potential_less_that_with_no_outer_waters_kJ_per_mol": 5.6}, {"hydrogen_bonds_given_to_the_outer_waters": 2, "hydrogen_bonds_taken_from_them": 3, "ωB97M-V_charge_on_them_e": 0.03, "ωB97M-V_chemical_potential_less_that_with_no_outer_waters_kJ_per_mol": 10.7}, {"hydrogen_bonds_given_to_the_outer_waters": 2, "hydrogen_bonds_taken_from_them": 3, "ωB97M-V_charge_on_them_e": 0.04, "ωB97M-V_chemical_potential_less_that_with_no_outer_waters_kJ_per_mol": 4.7}]}, {"species": "[WO₂(C₆H₄O₂)₂]²⁻", "spin": "singlet", "coordination_number": 6, "shape": "distorted octahedral", "opposite_each_other": ["O and phenolic O of C₆H₄O₂", "O and phenolic O of C₆H₄O₂", "phenolic O of C₆H₄O₂ and phenolic O of C₆H₄O₂"], "bonds_to_the_centre": [{"donor": "phenolic O of C₆H₄O₂", "B3LYP-D4_lengths_Å": [2.002, 2.003, 2.148, 2.148], "ωB97M-V_bond_orders": [0.63, 0.63, 0.4, 0.4]}, {"donor": "O", "B3LYP-D4_lengths_Å": [1.765, 1.765], "ωB97M-V_bond_orders": [1.54, 1.54]}], "ωB97M-V_charges_e": {"W": 2.02, "C₆H₄O₂, on average": -1.2, "O, on average": -0.81}, "ωB97M-V_levels_eV": {"highest filled": -7.484, "lowest empty": 0.975}, "ωB97M-V_dipole_D": 6.46, "ωB97M-V_SMD_solvation_energy_kJ_per_mol": -730.3, "B3LYP-D4_zero_point_energy_kJ_per_mol": 472.4, "symmetry_number": 1.0, "searched": {"relaxations by the learned potential": 792, "constitutions ranked by DFT": 57, "forms that DFT began to relax": 21}, "other_forms": [{"form": "[WO₂(C₆H₄O₂)(C₆H₅O₂)(OH)]²⁻", "spin": "singlet", "shape": "octahedral", "donors": {"phenolic O of C₆H₄O₂": 2, "phenolic O of C₆H₅O₂": 1, "O": 2, "OH": 1}, "the_ligands'_movable_protons_are_on": {"phenolic O": 1}, "free_energy_above_it_with_no_outer_waters_kJ_per_mol": {"ωB97M-V": 23.5, "PBE0-D3(BJ)": 26.5, "r²SCAN-D4": 26.2, "LC-ωPBE-D3(BJ)": 22.3}}], "B3LYP-D4_harmonic_wavenumbers_cm⁻¹": "22 43 85 96 138 179 209 217 228 232 239 251 275 286 339 344 364 463 464 509 528 564 565 579 580 605 607 639 648 756 757 760 760 816 828 828 869 870 881 883 896 946 946 988 989 1035 1035 1106 1107 1144 1145 1223 1228 1277 1281 1300 1306 1378 1379 1480 1481 1511 1514 1624 1624 1634 1634 3170 3170 3180 3180 3187 3187 3195 3195", "B3LYP-D4_atoms_Å": "W 0.000 0.000 0.000; O -0.497 -2.088 0.076; C -0.307 -2.680 1.254; C -0.612 -4.011 1.564; C -0.345 -4.498 2.854; C 0.218 -3.668 3.831; C 0.524 -2.330 3.531; C 0.260 -1.848 2.252; O 0.504 -0.577 1.850; H -1.053 -4.655 0.799; H -0.582 -5.538 3.094; H 0.420 -4.058 4.831; H 0.961 -1.666 4.282; O -2.016 0.125 0.731; C -2.965 0.130 -0.204; C -4.346 0.141 0.026; C -5.228 0.156 -1.067; C -4.743 0.158 -2.379; C -3.359 0.140 -2.622; C -2.485 0.124 -1.538; O -1.135 0.094 -1.647; H -4.721 0.139 1.053; H -6.306 0.165 -0.885; H -5.439 0.170 -3.222; H -2.961 0.136 -3.640; O 1.413 -0.358 -0.996; O 0.287 1.682 0.452", "its_clusters_with_outer_waters": [{"hydrogen_bonds_given_to_the_outer_waters": 0, "hydrogen_bonds_taken_from_them": 8, "ωB97M-V_charge_on_them_e": -0.5, "B3LYP-D4_bonds_to_the_centre_Å": {"phenolic O of C₆H₄O₂": [1.977, 1.993, 2.131, 2.131], "O": [1.772, 1.779]}, "ωB97M-V_chemical_potential_less_that_with_no_outer_waters_kJ_per_mol": -28.9}], "the_first_cluster's_B3LYP-D4_atoms_Å": "W 0.000 0.000 0.000; O -0.429 -2.006 -0.579; C -0.075 -2.954 0.294; C -0.315 -4.324 0.159; C 0.123 -5.196 1.168; C 0.791 -4.710 2.298; C 1.035 -3.334 2.441; C 0.601 -2.473 1.437; O 0.761 -1.125 1.459; H -0.836 -4.699 -0.724; H -0.063 -6.268 1.067; H 1.126 -5.400 3.075; H 1.552 -2.937 3.316; O -1.897 -0.247 0.939; C -2.960 0.020 0.174; C -4.299 -0.121 0.547; C -5.302 0.193 -0.384; C -4.976 0.640 -1.669; C -3.632 0.784 -2.052; C -2.639 0.477 -1.125; O -1.308 0.554 -1.374; H -4.548 -0.476 1.550; H -6.351 0.084 -0.097; H -5.768 0.878 -2.383; H -3.356 1.127 -3.051; O 1.326 0.091 -1.183; O 0.280 1.467 0.954; O -0.866 0.463 4.720; H -1.077 1.217 4.121; H -1.293 -0.309 4.280; O -2.043 -1.621 3.266; H -1.386 -2.328 3.167; H -2.024 -1.147 2.395; O 1.496 0.210 -3.923; H 2.165 -0.489 -4.105; H 1.427 0.216 -2.941; O -2.626 -2.677 -2.088; H -1.837 -2.414 -1.557; H -3.118 -1.850 -2.203; O 3.748 0.719 0.187; H 3.424 1.198 0.986; H 2.938 0.565 -0.343; O 2.581 2.063 2.343; H 1.749 2.036 1.819; H 2.407 1.365 3.018; O -1.032 -0.560 -4.691; H -0.995 -0.715 -5.646; H -0.110 -0.299 -4.445; O 3.436 -1.815 -4.146; H 3.162 -2.568 -4.691; H 3.257 -2.096 -3.211; O -1.371 2.486 2.867; H -2.276 2.371 2.540; H -0.798 2.127 2.145; O 1.724 -0.086 3.877; H 1.467 -0.502 3.026; H 0.851 0.150 4.274; O 4.285 -1.908 0.667; H 4.164 -0.928 0.568; H 5.238 -2.055 0.579; O 2.714 -2.364 -1.583; H 2.145 -1.575 -1.463; H 3.341 -2.311 -0.825"}], "run_times": ["a search by a learned potential (OrbMol-v2, with a cheap continuum), with single points and forces by B3LYP-D4 in C-PCM water in PySCF (25 atoms): 1,088 s on 8 vCPUs (AMD EPYC).", "relaxation of the likeliest forms by B3LYP-D4 in C-PCM water, in PySCF, 2 runs (19 atoms): 473 to 545 s each on 8 vCPUs (AMD EPYC).", "a search by a learned potential (OrbMol-v2, with a cheap continuum and a closed-shell stand-in for the centre), with single points and forces by B3LYP-D4 in C-PCM water in PySCF (25 atoms): 864 s on 8 vCPUs (AMD EPYC).", "a search by a learned potential (OrbMol-v2, with a cheap continuum), with single points by B3LYP-D4 in C-PCM water in PySCF, 2 runs (3 to 14 atoms): 18 to 140 s each on 8 vCPUs (AMD EPYC).", "relaxation of the likeliest forms by B3LYP-D4 in C-PCM water, in PySCF, 2 runs (3 to 14 atoms): 17 to 51 s each on 4 vCPUs (AMD EPYC).", "vibrations by B3LYP-D4 in C-PCM water, in PySCF, 2 runs (3 to 14 atoms): 5 to 352 s each on 4 vCPUs (AMD EPYC).", "def2-TZVPD single points in PySCF, in four functionals in SMD water, and in ωB97M-V also in C-PCM and a vacuum, 7 runs (3 to 19 atoms): 11 to 964 s each on 4 vCPUs (AMD EPYC, Intel Xeon).", "vibrations by B3LYP-D4 in C-PCM water, in PySCF, 3 runs (16 to 27 atoms): 249 to 1,199 s each on 16 vCPUs (AMD EPYC).", "a search for forms with more bound waters by a learned potential (OrbMol-v2, with a cheap continuum), with single points by B3LYP-D4 in C-PCM water in PySCF, 2 runs (22 to 30 atoms): 73 to 232 s each on 8 vCPUs (AMD EPYC, Intel Xeon).", "a search of outer waters by a learned potential (OrbMol-v2, with a cheap continuum), 6 runs (50 to 63 atoms): 992 to 1,889 s each on 32 vCPUs (AMD EPYC).", "relaxation with outer waters by B3LYP-D4 in C-PCM water, in PySCF, 7 runs (50 to 55 atoms): 470 to 1,999 s each on 16 vCPUs (AMD EPYC, Intel Xeon).", "a search of outer waters by a learned potential (OrbMol-v2, with a cheap continuum), with a closed-shell stand-in for the centre, 3 runs (52 to 63 atoms): 1,007 to 1,886 s each on 32 vCPUs (AMD EPYC).", "def2-TZVPD single points in PySCF, in three functionals in SMD water, 2 runs (52 to 55 atoms): 995 to 1,225 s each on 32 vCPUs (AMD EPYC).", "vibrations with outer waters by B3LYP-D4 in C-PCM water, in PySCF, 13 runs (50 to 63 atoms): 1,084 to 4,385 s each on 32 vCPUs (AMD EPYC, Intel Xeon).", "def2-TZVPD single points in PySCF, in three functionals in SMD water, 3 runs (50 atoms): 753 to 996 s each on 16 vCPUs (AMD EPYC, Intel Xeon).", "a search by a learned potential (OrbMol-v2, with a cheap continuum), with single points by B3LYP-D4 in C-PCM water in PySCF (36 atoms): 1,094 s on 16 vCPUs (AMD EPYC).", "relaxation of the likeliest forms by B3LYP-D4 in C-PCM water, in PySCF, 3 runs (30 atoms): 492 to 1,414 s each on 16 vCPUs (AMD EPYC, Intel Xeon).", "a search by a learned potential (OrbMol-v2, with a cheap continuum), with single points and forces by B3LYP-D4 in C-PCM water in PySCF (36 atoms): 1,294 s on 16 vCPUs (AMD EPYC).", "a search by a learned potential (OrbMol-v2, with a cheap continuum and a closed-shell stand-in for the centre), with single points and forces by B3LYP-D4 in C-PCM water in PySCF (36 atoms): 2,014 s on 16 vCPUs (Intel Xeon).", "def2-TZVPD single points in PySCF, in four functionals in SMD water, and in ωB97M-V also in C-PCM and a vacuum, 6 runs (27 to 30 atoms): 1,288 to 3,658 s each on 8 vCPUs (AMD EPYC, Intel Xeon).", "vibrations by B3LYP-D4 in C-PCM water, in PySCF (30 atoms): 1,307 s on 32 vCPUs (AMD EPYC).", "relaxation with outer waters by B3LYP-D4 in C-PCM water, in PySCF, 2 runs (63 atoms): 1,450 to 2,425 s each on 32 vCPUs (AMD EPYC).", "def2-TZVPD single points in PySCF, in three functionals in SMD water (63 atoms): 1,409 s on 60 vCPUs (Intel Xeon)."]}